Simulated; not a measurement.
{"formula": "ErBi2O4Cl", "space_group": "P4/mmm", "property": "Seebeck coefficient against doping and temperature", "of": {"carriers": "holes"}, "method": {"name": "Boltzmann equation at a constant relaxation time, on HSE06's bands without spin–orbit coupling, as our own script fitted them to its levels and r²SCAN's", "program": "Our DFT code and BoltzTraP2 26.3.1", "known_error": "In our only tests with gaps over 1 eV in r²SCAN, on three oxides and TiCoSb, whose gaps reach 2.2 eV, it fell short of all 14 measured coefficients, typically by a third. Those tests were with spin–orbit coupling."}, "notes": ["BoltzTraP2 interpolated the bands from 192 k-points that symmetry leaves distinct, and misses further points near the edges by about 1 meV.", "Each mass is that of one parabolic band with as many holes and the same conductivity or Seebeck coefficient.", "The values without an axis are for grains of all orientations side by side.", "While one sign of carrier conducts, the coefficient depends on how the relaxation time changes with energy, and not on its length. The second set of values has scattering in proportion to the density of states, which in doped crystals missed measurements by more, nearly always falling short, and sometimes had the wrong sign.", "Doping only moves the Fermi level in the static crystal's bands, which is crude at 10²¹ per cm³. Phonon drag and polarons are left out, and whether the crystal can be so doped or so heated isn't calculated.", "The remaining notes are on the crystal's structure and ground state.", "Er is calculated as trivalent, with its 4f electrons held in the core, so their moment and levels are left out. Its PAW file is pslibrary's, regenerated with an added f projector that was set by agreement with VASP.", "The gap in r²SCAN is typically 20 to 30% too narrow, by our tests.", "With spin–orbit coupling a gap in r²SCAN is usually too narrow, so it needn't be nearer the real one than the gap without.", "The ground state's values with spin–orbit coupling are our DFT code's without it, plus the changes that VASP finds in r²SCAN, since our DFT code can't add it with our PAW files that hold 4f electrons in the core."], "caution": "Some of these results are doubtful; see the notes after them.", "values": {"net_doping_per_cm3": [1e+18, 1e+19, 1e+20, 1e+21], "seebeck_coefficient_microvolt_per_K": {"300 K": [558, 361, 176, 65], "600 K": [664, 466, 274, 123], "900 K": [731, 533, 338, 163]}, "seebeck_coefficient_with_scattering_by_density_of_states_microvolt_per_K": {"300 K": [501, 305, 128, -3], "600 K": [591, 394, 201, 42], "900 K": [652, 454, 259, 92]}, "seebeck_coefficient_by_axis_microvolt_per_K": {"a": {"300 K": [556, 359, 175, 63], "600 K": [662, 464, 272, 124], "900 K": [732, 534, 339, 168]}, "c": {"300 K": [562, 365, 180, 71], "600 K": [668, 470, 278, 121], "900 K": [727, 529, 333, 153]}}, "conductivity_over_relaxation_time_1e18_per_ohm_m_s": {"300 K": [0.031, 0.31, 3.0, 24], "600 K": [0.027, 0.27, 2.6, 21], "900 K": [0.022, 0.22, 2.2, 19]}, "conductivity_over_relaxation_time_by_axis_1e18_per_ohm_m_s": {"a": {"300 K": [0.033, 0.33, 3.2, 25], "600 K": [0.029, 0.29, 2.8, 22], "900 K": [0.024, 0.24, 2.3, 20]}, "c": {"300 K": [0.025, 0.25, 2.5, 22], "600 K": [0.023, 0.23, 2.2, 19], "900 K": [0.019, 0.19, 1.9, 16]}}, "fermi_level_below_the_valence_band_top_eV": {"300 K": [-0.1, -0.04, 0.03, 0.18], "600 K": [-0.27, -0.15, -0.02, 0.15], "900 K": [-0.46, -0.28, -0.1, 0.11]}, "conductivity_mass_in_electron_masses": {"300 K": [0.92, 0.92, 0.95, 1.2], "600 K": [1.1, 1.1, 1.1, 1.3], "900 K": [1.3, 1.3, 1.3, 1.5]}, "seebeck_mass_in_electron_masses": {"300 K": [1.6, 1.6, 1.7, 2.2], "600 K": [1.9, 1.9, 1.9, 2.3], "900 K": [2.1, 2.1, 2.1, 2.3]}, "highest_power_factor_over_relaxation_time_1e10_W_per_m_K2_s": {"300 K": 10, "600 K": 32, "900 K": 50}, "doping_at_that_power_factor_per_cm3": {"300 K": 1e+21, "600 K": 1e+21, "900 K": 1e+21}, "seebeck_coefficient_at_that_power_factor_microvolt_per_K": {"300 K": 65, "600 K": 123, "900 K": 163}, "with_a_coefficient_of_at_least_100_microvolt_per_K": {"highest_power_factor_over_relaxation_time_1e10_W_per_m_K2_s": {"300 K": 9.7}, "doping_at_that_power_factor_per_cm3": {"300 K": 2e+20}, "seebeck_coefficient_at_that_power_factor_microvolt_per_K": {"300 K": 130}}, "gap_of_these_bands_eV": 2.45}, "structure": {"cell": {"a": 3.84, "c": 8.956}, "sites": [["Er", "1a", 0, 0, 0], ["Bi", "2h", 0.5, 0.5, 0.2761], ["O", "4i", 0, 0.5, 0.1513], ["Cl", "1b", 0, 0, 0.5]], "relaxed_in": "r²SCAN", "starting_structure": "a measured one from the Crystallography Open Database"}, "ground_state": {"method": "r²SCAN", "program": "our DFT code", "energy_above_hull_meV_per_atom": 0, "magnetic_order_without_4f_moments": "none"}, "notes_on_the_results": {"notes": ["The bands are r²SCAN's, corrected by a fit to HSE06's own levels at 60 k-points. Near the edges the fit misses a point that is left out of it by about 2 meV, on average.", "The bands have a gap of 2.45 eV, against a gap of 1.92 eV in r²SCAN. The 4f electrons of Er are held in the core. That leaves out their moments, which would scatter the carriers, and their levels, which may lie in the gap and trap them.", "Within 0.3 eV of their top, the valence bands have maxima at R (2 valleys) and at a point near k = (0.2, 0, 0) (4 valleys, 0.21 eV lower). Here k is in the reciprocal axes of the conventional cell. Valleys with a barrier of under 15 meV between them count as one.", "These bands leave out spin–orbit coupling, which our DFT code can't give with the PAW files that we made to hold 4f in the core. It would change the coefficient wherever it splits or moves a band's edge. In VASP's r²SCAN, the bands have a gap of 1.74 eV with it, and a gap of 1.90 eV without.", "The highest power factor is sought among the dopings of 10¹⁷ to 10²¹ per cm³ that give the coefficient the carriers' own sign, and leave the Fermi level within 0.5 eV of the gap. At 300, 600 and 900 K it is still rising at one of those limits. At 300 K its coefficient is under 100 μV/K in size, so the carriers' own conduction of heat would leave a poor thermoelectric.", "The remaining notes are on the crystal's structure and ground state.", "The ground state's band edges weren't searched for again with spin–orbit coupling, so its gap with that may be too wide."]}, "run_times": {"this_property": ["Our DFT code, r²SCAN single point with band energies, 4 runs (8 atoms, 72 k-points): from 8 s (bands at 12 k-points) to 17 s (bands at 156 k-points) on 4 vCPUs (AMD EPYC), summing to 46 s.", "Gaussian-process model of a hybrid's correction to the bands, 3 runs: 1 to 2 s each on 4 vCPUs (AMD EPYC), summing to 5 s.", "Our DFT code, HSE06 single point with band energies, 2 runs (8 atoms, 75 k-points, light settings): 73 s (bands at 20 k-points) and 2.5 min (bands at 28 k-points) on 16 vCPUs (AMD EPYC).", "BoltzTraP2, band interpolation and Boltzmann transport (8 atoms, 5 bands, 192 irreducible k-points): 5 s on 4 vCPUs (AMD EPYC).", "BoltzTraP2, band interpolation and search for valleys (8 atoms, 5 bands, 192 irreducible k-points): 3 s on 4 vCPUs (AMD EPYC).", "Together these used 64 vCPU-minutes."]}}